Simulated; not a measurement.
{"formula": "Sc2IrAg", "space_group": "Fm-3m", "property": "relaxed structure and formation energy", "method": {"name": "r²SCAN", "program": "dft", "known_error": "On alloys and other crystals with few anions or none in our tests, it missed measured formation enthalpies by 0.05 eV per atom and volumes by 1.5% on average. Its competing phases and elements may have used any of our builds. Put on one zero, their energies agreed within 0.13 meV per atom in nine of ten, but about one magnetic run in fifty ended in another state."}, "notes": ["A learned potential took the relaxation's first steps, and DFT finished it. No distortion of lower symmetry was looked for, except any that an order of spins or orbitals brings, so the crystal may be unstable against one.", "The values with spin–orbit coupling rest on a further run, with no atom moved. All the others leave it out.", "The hull is built from a list of measured and predicted phases of these elements, in the same method. Most of those were relaxed by a learned potential and then loosely by DFT, which in a few left the potential's cell as it was.", "In our tests the cohesive energies of 22 transition metals missed by 0.4 eV per atom on average, and a compound carries its elements' errors in proportion.", "The states at the Fermi level are averaged over about 0.1 eV.", "The formation energy is relative to hcp Sc (ferromagnetic in r²SCAN, unlike the real metal; the moments lower that metal by about 40 meV per Sc atom), fcc Ir and fcc Ag.", "The relaxed crystal is itself among the listed phases, one from the Materials Project."], "values": {"formation_energy_eV_per_atom": -0.705, "energy_above_hull_meV_per_atom": 14, "cohesive_energy_eV_per_atom": 5.22, "band_gap_eV": 0.0, "states_at_fermi_level_per_eV_per_atom": 0.52, "unenhanced_sommerfeld_coefficient_mJ_per_K2_per_mol_of_atoms": 1.22, "density_g_per_cm3": 9.02, "volume_Å3_per_atom": 17.96, "magnetic_order": "none", "formation_energy_with_spin_orbit_eV_per_atom": -0.702, "band_gap_with_spin_orbit_eV": 0.0, "states_at_fermi_level_with_spin_orbit_per_eV_per_atom": 0.45, "dimensions_of_bonding": 3, "is_polar": false, "nearest_neighbours_Å": {"Sc–Ag": 2.86, "Sc–Ir": 2.86}, "neighbours": {"Sc": "4 Ir at 2.86 Å, 4 Ag at 2.86 Å and 6 Sc at 3.30 Å", "Ir": "8 Sc at 2.86 Å and 6 Ag at 3.30 Å", "Ag": "8 Sc at 2.86 Å and 6 Ir at 3.30 Å"}, "lowest_mixture_of_other_formulas": [{"formula": "Sc3Ir2Ag", "space_group": "P4/mmm", "share_of_atoms": 0.625, "formation_energy_eV_per_atom": -0.861, "structure_is_by_analogy": true}, {"formula": "ScAg2", "space_group": "I4/mmm", "share_of_atoms": 0.219, "formation_energy_eV_per_atom": -0.292, "structure_is_from": "the Materials Project"}, {"formula": "Sc11Ir4", "space_group": "Fm-3m", "share_of_atoms": 0.156, "formation_energy_eV_per_atom": -0.746, "structure_is_from": "the Materials Project"}], "energy_above_that_mixture_meV_per_atom": 14}, "structure": {"cell": {"a": 6.598}, "sites": [["Sc", "8c", 0.25, 0.25, 0.25], ["Ir", "4a", 0, 0, 0], ["Ag", "4b", 0.5, 0.5, 0.5]], "relaxed_in": "r²SCAN", "before_relaxation": {"source": "a calculated one from the Materials Project", "space_group": "Fm-3m", "cell": {"a": 6.609}, "sites": [["Sc", "8c", 0.25, 0.25, 0.25], ["Ir", "4a", 0, 0, 0], ["Ag", "4b", 0.5, 0.5, 0.5]]}}, "notes_on_the_results": {"notes": ["Another structure of this formula, one from Alexandria in space group P4/mmm, lies 4 meV per atom below the crystal, which counts as a tie, and its volume is about 2% larger.", "No lower state came from starting with parallel or opposed spins."]}, "run_times": {"relaxation_and_ground_state": ["The learned potential PET-MAD, first guess at the structure, which DFT may not use (4 atoms): 18 s on 4 vCPUs (AMD EPYC).", "r²SCAN single point, 11 runs: from 3 s (4 atoms, 8×8×8 k-mesh, light settings) to 18 s (8 atoms, 256 k-points, spin-polarised, light settings) on 4 vCPUs (AMD EPYC), summing to 99 s.", "r²SCAN relaxation, 2 runs (4 atoms, 4 steps): 9 s (8×8×8 k-mesh) and 14 s (14×14×14 k-mesh) on 4 vCPUs (AMD EPYC).", "r²SCAN single point with band energies (4 atoms, 9×9×9 k-mesh, bands at 108 k-points): 7 s on 4 vCPUs (AMD EPYC).", "r²SCAN single point with density of states (4 atoms, 2,000 k-points): 9 s on 4 vCPUs (AMD EPYC).", "r²SCAN+SOC single point with density of states (4 atoms, 2,000 k-points): 11 s on 16 vCPUs (AMD EPYC).", "Together these used 13 vCPU-minutes."]}}